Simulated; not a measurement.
{"formula": "LiBaPuS3", "space_group": "Cmcm", "property": "magnetic ground state among collinear orders", "method": {"name": "r²SCAN", "program": "dft", "known_error": "On compounds of Ce, Yb and the actinides in our tests, it told rightly whether a magnet has a net moment or is an antiferromagnet in 29 of 41, and gave moments to 30 of 43 that have no magnetic order."}, "notes": ["The moments are spins alone, and a site's is that within a sphere whose radius is about 0.4 of its atom's shortest bond.", "A label such as S1 counts that element's sites, in the structure's order.", "The values with spin–orbit coupling rest on a further run, with no atom moved and the spins started along c. All the others leave it out. A small change in an actinide's spin doesn't show that the coupling matters little.", "A partly filled 5f shell has several states in r²SCAN, and a calculation can end in one that is up to 0.1 eV per atom above the lowest, with another gap and another ranking of the magnetic orders.", "The moments on plutonium are the spins alone, without the orbital moment, which opposes the spin and is usually as large or larger. The real moments on plutonium, and their order, may be quite different, or they may vanish. With five 5f electrons plutonium's real moment is about 1 μB at most, and with six it is zero, so a larger spin here doesn't mean a larger real moment.", "r²SCAN puts the filled 5f levels of plutonium too high and the empty ones too low, so the real gap may be much wider than r²SCAN's.", "The ground state's two gaps alone don't show whether spin–orbit coupling has inverted the bands.", "With spin–orbit coupling a gap in r²SCAN is usually too narrow, unless the bands are inverted, so it needn't be nearer the real one than the gap without."], "caution": "Some of these results are doubtful; see the notes after them.", "structure": {"cell": {"a": 4.186, "b": 13.483, "c": 10.507}, "sites": [["Li", "4c", 0, 0.4726, 0.25], ["Ba", "4c", 0, 0.7458, 0.25], ["Pu", "4a", 0, 0, 0], ["S", "4c", 0, 0.068, 0.25], ["S", "8f", 0, 0.3692, 0.0652]], "relaxed_in": "r²SCAN", "starting_structure": "a calculated one from the Open Quantum Materials Database"}, "values": {"magnetic_order": "antiferromagnetic", "kind_of_order_is_decided_in_this_method": false, "net_moment_μB_per_formula_unit": 0.0, "site_moments_μB": {"Pu": [4.72, -4.72], "S1": [0.03, -0.03, 0.0], "S2": [0.04, -0.04]}, "with_spin_orbit": {"sizes_of_spin_moments_μB": {"Pu": 4.53}}, "without_it_on_the_same_k_points": {"sizes_of_spin_moments_μB": {"Pu": 4.72}}}, "ground_state": {"method": "r²SCAN", "program": "dft", "energy_above_hull_meV_per_atom": 0}, "notes_on_the_results": {"notes": ["The lowest orders lie so close that the rougher and the final runs rank them differently, so the kind of order isn't decided.", "By their coarse meshes of k-points, the list's energies can be several meV off.", "Spins are parallel out to 4.19 Å, and opposed in half of the Pu–Pu pairs at 5.25 Å and in half at 6.72 Å. The spins form (001) layers 5.3 Å apart, two up and two down. The pairs that S bridges at over 140° are Pu–S–Pu at 5.25 Å (141°), half opposed.", "This is the lowest state found from nine collinear starts. The list's distances and energies, per Pu, are from rougher runs with fewer k-points, on the structure relaxed from parallel spins. With the two compared states relaxed and with the full k-points, this state lies 1.6 meV per Pu below parallel spins. The list leaves out further states, from +4.2 up."]}}